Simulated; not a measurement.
{"material": "amorphous Zr₆₅Hf₃₅ oxide", "family": "amorphous high-κ oxides", "design": {"base": "Zr", "second": "Hf", "second_percent": 35, "third": null, "third_percent": 0, "fourth": null, "fourth_percent": 0, "nitrogen": 0}, "nominal_atomic_percent": {"Hf": 11.67, "O": 66.67, "Zr": 21.67}, "method": "One cell of this glass, which learned potentials quenched from the melt and DFT then relaxed. One cell's values scatter about the glass's. Springs kept the hot anions from pairing. So fast a quench leaves more disorder than a real glass has, and the composition may really crystallise or unmix. VASP then calculated the cells in r²SCAN+rVV10 at one k-point, without spin. A cell counts as relaxed if no force is over 0.15 eV/Å. A learned potential proposes how the ions follow a strain or a field, and directions in which it slides are pinned. That can leave one cell's modulus a fifth too high. The moduli are Voigt's averages, an upper bound. Neighbours are counted within 1.32 times the cation's usual distance to its three nearest anions, and their means are over the cations. The mean bond length averages each kind of bond's median. The formation energy is from the elements' crystals and molecules, whose runs had their own cutoff and k-meshes, with no correction. The electrons' responses are plain r²SCAN's. The spectrum is of independent electrons on a finer mesh, with the empty bands raised by HSE06's shift. Tauc's line is fitted where α is 30,000 to 200,000 per cm, and no gap is given where it ends well below the cells' lowest transitions. The index is at 633 nm, from ε∞ in a finite field, with that spectrum's dispersion.", "check_against_measurements": {"summary": "Against measurements on dense films and bulk glasses of oxides and oxynitrides, this method's mean error, and its root-mean-square error in a change, were: density 1% low and 5% (45 cases); Young's modulus 18% low and 21% (29 cases); index 1% high and 3% (34 cases); dielectric constant κ 3% low and 37% (76 cases); Tauc gap 13% low and 23% (31 cases, and 1 with no value). Over amorphous materials of all sorts, they were 1% high and 2% for 50 bond lengths, and 1% high and 13% for 53 coordination numbers. No formation energy or thermal conductivity was compared.", "properties": {"density": {"bar": "met", "least_change_taken_as_resolved": "12%"}, "Young's modulus": {"bar": "missed, with an error in a change of 21% (23% among films), against a bar of 11% and 64% for predicting no change", "least_change_taken_as_resolved": "26%"}, "refractive index": {"bar": "missed, with an error in a change of 4.1% among films, against a bar of 3.5% and 19% for predicting no change", "least_change_taken_as_resolved": "7%"}, "dielectric constant κ": {"bar": "missed, with an error in a change of 37% (45% among films), against a bar of 15% and 90% for predicting no change", "least_change_taken_as_resolved": "57%"}, "Tauc gap": {"bar": "missed, with an error in a change of 23%, against a bar of 9% and 39% for predicting no change", "least_change_taken_as_resolved": "26%"}, "mean bond length": {"bar": "missed, with an error in a change of 2.7% among films, against a bar of 2% and 22% for predicting no change", "least_change_taken_as_resolved": "4%"}, "mean coordination number": {"bar": "missed, with an error in a change of 13% (15% among films), against a bar of 10% and 69% for predicting no change", "least_change_taken_as_resolved": "17%"}}}, "known_limit": "In the comparison with measurements, five of nine films with much La or Zr had a calculated κ of 1.6 to 1.8 times the measured one, though two of LaLuO₃ had a third too little. So a rise in κ that comes from adding either may not be real.", "atoms_in_the_cell": {"Hf": 11, "O": 66, "Zr": 22}, "density_g_per_cm3": 6.94, "youngs_modulus_gpa": 142.336, "mean_coordination": 6.545, "mean_bond_length_angstrom": 2.129, "formation_energy_ev_per_atom": -3.681, "static_dielectric_constant": 24.142, "refractive_index": 2.184, "tauc_gap_ev": 5.139, "bulk_modulus_gpa": 138.972, "shear_modulus_gpa": 53.538, "electronic_dielectric_constant": 4.611, "hse06_gap_between_levels_at_gamma_ev": 5.187, "failures": [], "structure_from_the_learned_potential": {"cubic_cell_side_angstrom": 10.67, "positions_angstrom": {"Hf": [[0.258, 3.459, 1.14], [5.742, 4.943, 1.328], [8.591, 5.425, 3.215], [5.37, 6.159, 5.282], [7.197, 8.461, 7.859], [1.228, 0.14, 5.235], [7.798, 10.463, 10.513], [10.469, 9.228, 8.246], [2.582, 7.859, 6.836], [0.663, 2.465, 7.594], [6.553, 1.887, 3.074]], "O": [[1.626, 7.673, 2.868], [1.73, 4.413, 10.522], [10.556, 2.677, 9.674], [1.773, 6.804, 5.364], [8.776, 5.663, 8.815], [8.885, 9.476, 6.98], [3.304, 3.304, 4.631], [10.667, 7.214, 0.279], [4.971, 4.569, 6.415], [2.179, 1.531, 6.399], [8.732, 8.234, 9.17], [7.701, 1.808, 9.827], [3.55, 9.591, 7.131], [1.68, 4.052, 2.582], [9.061, 7.421, 3.299], [4.318, 9.471, 9.889], [4.322, 5.309, 10.174], [6.235, 9.019, 0.807], [2.215, 4.03, 7.807], [5.365, 9.118, 3.485], [8.489, 1.504, 3.764], [0.813, 3.727, 5.596], [3.464, 9.068, 1.577], [4.546, 1.236, 10.24], [0.359, 0.516, 8.071], [7.6, 6.356, 1.506], [6.49, 9.413, 6.206], [8.451, 4.312, 4.99], [4.323, 7.863, 5.483], [2.259, 1.793, 9.116], [4.645, 1.166, 7.177], [6.815, 6.446, 3.991], [4.5, 1.17, 2.676], [3.672, 6.513, 7.929], [1.673, 9.74, 9.688], [6.765, 4.542, 10.339], [6.069, 0.966, 4.779], [9.947, 1.588, 1.23], [0.654, 10.178, 1.428], [1.041, 1.535, 3.672], [10.629, 5.672, 3.904], [3.823, 5.895, 3.942], [10.114, 1.242, 5.795], [6.755, 6.475, 6.926], [8.644, 9.295, 1.375], [9.668, 3.638, 7.508], [4.972, 6.821, 1.794], [6.173, 7.191, 9.291], [2.914, 9.872, 4.472], [9.643, 10.381, 9.849], [1.097, 7.346, 8.24], [4.289, 3.503, 1.494], [2.684, 7.248, 10.514], [10.592, 9.689, 4.073], [9.664, 3.702, 2.733], [6.786, 3.878, 2.716], [7.537, 1.517, 6.869], [0.888, 9.089, 6.387], [9.542, 6.88, 6.173], [7.975, 9.748, 3.8], [4.701, 3.28, 8.627], [7.125, 3.841, 7.943], [1.993, 2.017, 0.969], [9.5, 4.695, 0.376], [6.81, 0.77, 1.46], [6.702, 10.202, 8.844]], "Zr": [[8.106, 0.157, 5.585], [2.807, 2.33, 2.891], [7.168, 8.289, 2.697], [3.411, 3.168, 10.342], [3.632, 3.009, 6.714], [2.136, 5.864, 9.164], [0.615, 0.79, 10.353], [8.675, 3.622, 9.456], [9.954, 2.908, 4.588], [1.882, 5.001, 4.354], [4.673, 7.634, 10.611], [6.319, 1.798, 8.31], [8.851, 6.681, 10.546], [8.6, 5.294, 6.799], [3.356, 0.089, 8.75], [5.672, 5.209, 8.515], [3.596, 7.946, 3.364], [4.812, 10.133, 5.395], [10.611, 7.629, 4.631], [4.841, 10.536, 1.107], [9.627, 10.638, 2.556], [1.431, 8.414, 0.979]]}}, "structure_relaxed_by_dft": {"cubic_cell_side_angstrom": 10.634, "positions_angstrom": {"Hf": [[0.228, 3.461, 1.079], [5.685, 4.907, 1.363], [8.573, 5.454, 3.269], [5.352, 6.155, 5.247], [7.201, 8.419, 7.791], [1.164, 0.129, 5.476], [7.85, 10.381, 10.408], [10.485, 9.129, 8.201], [2.609, 7.782, 6.812], [0.67, 2.49, 7.547], [6.597, 1.842, 3.055]], "O": [[1.562, 7.715, 2.919], [1.736, 4.373, 10.536], [10.496, 2.552, 9.613], [1.796, 6.717, 5.373], [8.377, 5.701, 8.777], [8.891, 9.428, 6.941], [3.323, 3.323, 4.574], [10.612, 7.21, 0.235], [4.966, 4.593, 6.397], [2.22, 1.66, 6.334], [8.695, 8.301, 9.194], [7.697, 1.765, 9.791], [3.416, 9.597, 7.045], [1.5, 3.898, 2.669], [9.027, 7.477, 3.327], [4.24, 9.42, 9.804], [4.354, 5.278, 10.178], [6.211, 8.967, 0.769], [2.229, 4.009, 7.84], [5.32, 9.112, 3.477], [8.548, 1.533, 3.761], [0.837, 3.787, 5.615], [3.445, 9.048, 1.556], [4.532, 1.236, 10.157], [0.702, 0.299, 7.682], [7.602, 6.278, 1.517], [6.478, 9.381, 6.167], [8.507, 4.252, 4.973], [4.299, 7.847, 5.483], [2.192, 1.768, 9.116], [4.629, 1.14, 7.129], [6.803, 6.463, 3.98], [4.525, 1.15, 2.637], [3.678, 6.504, 7.984], [1.611, 9.659, 9.714], [6.725, 4.411, 10.36], [6.068, 1.01, 4.773], [9.911, 1.571, 1.253], [0.645, 10.13, 1.508], [1.023, 1.468, 3.749], [10.592, 5.646, 3.886], [3.814, 5.913, 3.882], [10.098, 1.473, 5.887], [6.712, 6.481, 6.856], [8.651, 9.236, 1.318], [9.74, 3.818, 7.625], [5.011, 6.829, 1.796], [6.166, 7.19, 9.263], [2.875, 9.912, 4.483], [9.681, 10.484, 9.618], [1.084, 7.3, 8.24], [4.183, 3.507, 1.524], [2.663, 7.147, 10.56], [10.352, 9.784, 4.292], [9.494, 3.774, 2.56], [6.661, 3.834, 2.781], [7.535, 1.4, 6.901], [0.87, 8.865, 6.297], [9.513, 6.846, 6.176], [7.829, 9.814, 3.688], [4.701, 3.271, 8.592], [7.105, 3.73, 7.877], [1.993, 1.986, 1.001], [9.563, 4.735, 0.18], [6.823, 0.745, 1.398], [6.66, 10.141, 8.807]], "Zr": [[8.149, 0.168, 5.552], [2.802, 2.227, 2.923], [7.108, 8.263, 2.658], [3.416, 3.144, 10.306], [3.669, 3.029, 6.692], [2.11, 5.82, 9.157], [0.65, 0.761, 10.429], [8.609, 3.588, 9.409], [10.13, 2.926, 4.375], [1.926, 4.989, 4.32], [4.648, 7.599, 10.562], [6.277, 1.738, 8.311], [8.766, 6.672, 10.5], [8.575, 5.244, 6.746], [3.256, 0.079, 8.68], [5.756, 5.189, 8.517], [3.558, 7.985, 3.366], [4.798, 10.146, 5.378], [10.591, 7.634, 4.644], [4.858, 10.503, 1.049], [9.563, 10.591, 2.584], [1.402, 8.362, 0.975]]}}, "run_times": ["melt and quench on the learned potential PET-MAD-S 1.6 (with VASP's single points, to correct its pressure), 6 runs (99 to 102 atoms): 6,675 to 13,291 s each on 4 vCPUs (AMD EPYC).", "r²SCAN+rVV10 relaxation in VASP, 6 runs (99 to 102 atoms): 365 to 651 s each on 16 vCPUs (AMD EPYC).", "r²SCAN response to a field in VASP, 4 runs (99 to 102 atoms): 915 to 3,324 s each on 16 vCPUs (AMD EPYC, Intel Xeon).", "r²SCAN+rVV10 force constants in VASP, 4 runs (99 to 102 atoms): 515 to 628 s each on 16 vCPUs (AMD EPYC, Intel Xeon).", "r²SCAN+rVV10 elastic constants in VASP, 6 runs (99 to 102 atoms): 673 to 1,357 s each on 16 vCPUs (AMD EPYC, Intel Xeon).", "HSE06 levels in VASP, 4 runs (99 to 102 atoms): 175 to 256 s each on 16 vCPUs (AMD EPYC, Intel Xeon).", "r²SCAN optical spectrum in VASP, 4 runs (99 to 102 atoms): 704 to 1,111 s each on 16 vCPUs (AMD EPYC)."]}